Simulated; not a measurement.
{"formula": "Zn2HfF8", "space_group": "C2/m", "property": "electric field gradients and quadrupole couplings", "method": {"name": "r²SCAN", "program": "dft", "known_error": "In our tests on 74 crystals, 83 quadrupole couplings of various elements lay typically 10% from the measured ones, and within 25% four times in five, though small ones can be far off."}, "notes": ["The gradients are for atoms at rest. Vzz is the tensor's principal value of largest size. A coupling is the size of eQVzz/h, for the isotope's tabulated quadrupole moment Q (Stone, IAEA, INDC(NDS)-0833, 2021). A site's number counts its element's sites in the structure's order.", "Spin–orbit coupling is left out, which can move the gradients at and beside Hf. In our tests it moved some heavy elements' by next to nothing, and Bi's in Bi₂Se₃ by over half.", "The remaining notes are on the crystal's structure and ground state.", "The gap of a halide in r²SCAN is typically 25 to 35% too narrow, by our tests."], "caution": "Some of these results are doubtful; see the notes after them.", "values": {"sites": {"Zn": {"Vzz_1e21_V_per_m2": 3.56, "asymmetry": 0.9, "Vzz_axis": "at 88° to its shortest bond (to F)", "isotope": "67Zn", "quadrupole_coupling_size_MHz": 10.5, "highest_NQR_line_MHz": 2.82}, "Hf": {"Vzz_1e21_V_per_m2": 20.0, "asymmetry": 0.05, "isotope": "177Hf", "quadrupole_coupling_size_MHz": 1628, "highest_NQR_line_MHz": 349}, "F1": {"Vzz_1e21_V_per_m2": 9.33, "asymmetry": 0.11}, "F2": {"Vzz_1e21_V_per_m2": -8.52, "asymmetry": 0.57}, "F3": {"Vzz_1e21_V_per_m2": 7.71, "asymmetry": 0.09}}}, "structure": {"cell": {"a": 9.334, "b": 6.955, "c": 4.278, "beta": 93.53}, "sites": [["Zn", "4i", 0.3811, 0, 0.7242], ["Hf", "2a", 0, 0, 0], ["F", "4i", 0.1724, 0, 0.7438], ["F", "4i", 0.4036, 0, 0.2423], ["F", "8j", 0.1007, 0.2097, 0.248]], "relaxed_in": "r²SCAN", "starting_structure": "a calculated one from the Alexandria database"}, "ground_state": {"method": "r²SCAN", "program": "dft", "energy_above_hull_meV_per_atom": 68, "magnetic_order": "none"}, "notes_on_the_results": {"notes": ["Where the asymmetry is near 1, Vzz's sign and axis say little."]}, "run_times": {"this_property": ["r²SCAN single point with electric field gradients (11 atoms, 288 k-points): 19 s on 4 vCPUs (AMD EPYC)."]}}